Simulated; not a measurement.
{"formula": "Co3IrGa4", "space_group": "I4/mmm", "property": "magnetic ground state among collinear orders", "method": {"name": "r²SCAN", "program": "dft", "known_error": "On metals of V to Ni other than oxides and halides in our tests, it told rightly whether a magnet has a net moment or is an antiferromagnet in 82 of 96, made strong magnets' net moments 14% too large on average, and gave moments to 13 of 22 that have no magnetic order. Its competing phases and elements may have used any of our builds. Put on one zero, their energies agreed within 0.13 meV per atom in nine of ten, but about one magnetic run in fifty ended in another state."}, "notes": ["The moments are spins alone, and a site's is that within a sphere whose radius is about 0.4 of its atom's shortest bond.", "A label such as Co1 counts that element's sites, in the structure's order.", "The values with spin–orbit coupling rest on a further run, with no atom moved and the spins started along c. All the others leave it out.", "Moments that are too large can reverse the polarisation's sign, as they do in iron.", "r²SCAN puts the magnetic metals Cr, Fe and Co too low in energy beside many of their compounds, so one that has been made can seem unstable, most of all where that element is among its competing phases.", "In our tests r²SCAN made most magnetic metals' net moments too large, a few by over half. A weak moment can be several times too large, and even a large one may not be real."], "caution": "Some of these results are doubtful; see the notes after them.", "structure": {"cell": {"a": 4.145, "c": 11.49}, "sites": [["Co", "2a", 0, 0, 0], ["Co", "4e", 0, 0, 0.249], ["Ir", "2b", 0, 0, 0.5], ["Ga", "8g", 0, 0.5, 0.1307]], "relaxed_in": "r²SCAN", "starting_structure": "a calculated one from the Alexandria database"}, "values": {"magnetic_order": "ferrimagnetic", "kind_of_order_is_decided_in_this_method": false, "net_moment_μB_per_formula_unit": 0.46, "magnetisation_T": 0.054, "site_moments_μB": {"Co1": -1.01, "Co2": 0.8, "Ir": -0.04}, "spin_polarisation_at_fermi_level_percent": -8, "with_spin_orbit": {"sizes_of_spin_moments_μB": {"Co": {"from": 0.76, "to": 1.03}}, "net_spin_moment_μB_per_formula_unit": 0.36}, "without_it_on_the_same_k_points": {"sizes_of_spin_moments_μB": {"Co": {"from": 0.76, "to": 1.05}}, "net_spin_moment_μB_per_formula_unit": 0.34}, "list_of_orders": [{"order": "the ground state's order (spins opposed in all of the Co1–Co2 pairs at 2.86 Å, none of the Co2–Co2 pairs at 2.93 Å and none of the Co1–Co1 pairs at 4.14 Å)", "energy_meV_per_magnetic_atom": 0}, {"order": "spins opposed in none of the Co1–Co2 pairs at 2.86 Å, half of the Co2–Co2 pairs at 2.93 Å and all of the Co1–Co1 pairs at 4.14 Å", "energy_meV_per_magnetic_atom": 12.2}, {"order": "spins opposed in all of the Co1–Co2 pairs at 2.86 Å, half of the Co2–Co2 pairs at 2.93 Å and all of the Co1–Co1 pairs at 4.14 Å", "energy_meV_per_magnetic_atom": 13.9}]}, "ground_state": {"method": "r²SCAN", "program": "dft", "energy_above_hull_meV_per_atom": 33}, "notes_on_the_results": {"notes": ["By their coarse meshes of k-points, the list's energies can be several meV off.", "The polarisation is averaged over about 0.1 eV, and is negative since it favours the minority spin.", "The magnetic order is undecided, since the lowest states are too close to rank with confidence. One of them has opposed spins and no net moment, and the values are for another. Spins are opposed in all of the Co1–Co2 pairs at 2.86 Å and in none of the Co2–Co2 pairs at 2.93 Å.", "No state is clearly lower than this one, of those found from ten collinear starts. The list's distances and energies, per Co, are from rougher runs with fewer k-points, on the structure relaxed from parallel spins. Some spins of a parallel start turned over by themselves, so there is no relaxed parallel state to compare with. The list leaves out further states, from +31 up."]}}